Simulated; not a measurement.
{"formula": "Cu3O2(BO3)", "space_group": "P2_1/c", "property": "relaxed structure and formation energy", "method": {"name": "r²SCAN", "program": "dft", "known_error": "On oxides and halides in our tests, it missed measured formation enthalpies by 0.07 eV per atom and volumes by 1% on average. Its competing phases and elements may have used any of our builds. Put on one zero, their energies agreed within 0.13 meV per atom in nine of ten, but about one magnetic run in fifty ended in another state."}, "notes": ["A learned potential took the relaxation's first steps, and DFT finished it. No distortion of lower symmetry was looked for, except any that an order of spins or orbitals brings, so the crystal may be unstable against one.", "The hull is built from a list of measured and predicted phases of these elements, in the same method. Most of those were relaxed by a learned potential and then loosely by DFT, which in a few left the potential's cell as it was.", "In our tests the cohesive energies of 22 transition metals missed by 0.4 eV per atom on average, and a compound carries its elements' errors in proportion.", "A label such as Cu1 counts that element's sites, in the structure's order.", "The formation energy is relative to fcc Cu, α-rhombohedral B and O₂ molecules.", "r²SCAN can choose the wrong magnetic order, or give one to a crystal that really has none."], "caution": "Some of these results are doubtful; see the notes after them.", "values": {"formation_energy_eV_per_atom": -1.216, "energy_above_hull_meV_per_atom": 28, "cohesive_energy_eV_per_atom": 4.78, "band_gap_eV": 0.1, "gap_is_direct": false, "least_direct_gap_eV": 0.13, "density_g_per_cm3": 5.2, "volume_Å3_per_atom": 9.98, "magnetic_order": "antiferromagnetic", "kind_of_order_is_decided_in_this_method": true, "net_moment_μB_per_formula_unit": 0.0, "dimensions_of_bonding": 3, "is_polar": false, "nearest_neighbours_Å": {"B–O": 1.36, "Cu–O": 1.83}, "neighbours": {"Cu1": "6 O (2 at 1.89, 2 at 1.97 and 2 at 2.72 Å) [CuO₄ square, angles 80 to 100°]", "Cu2": "6 O (2 at 1.97, 2 at 1.98 and 2 at 2.24 Å) [CuO₆ octahedron, uneven bonds, angles 78 to 102°]", "Cu3": "6 O (4 at 1.85 to 2.03 and 2 at 2.42 to 2.62 Å) [CuO₆ octahedron, uneven bonds, angles 77 to 100°]", "Cu4": "5 O (4 at 1.83 to 1.91 and 1 at 2.53 Å) [1 more O at 2.75 Å]", "B": "3 O (1 at 1.36 and 2 at 1.38 Å)", "O1": "4 Cu (3 at 1.83 to 1.98 and 1 at 2.24 Å)", "O2": "4 Cu (3 at 1.84 to 1.89 and 1 at 2.53 Å)", "O3 and O4": "1 B at 1.38 Å and 3 Cu (2 at 1.90 to 2.03 and 1 at 2.62 to 2.72 Å)", "O5": "1 B at 1.36 Å and 3 Cu (1 at 1.97, 1 at 1.98 and 1 at 2.42 Å)"}, "shortest_distances_of_other_pairs_Å": {"Cu–Cu": 2.87, "Cu–B": 2.89}, "lowest_mixture_of_other_formulas": [{"formula": "Cu3O4", "space_group": "P2_1/c", "share_of_atoms": 0.389, "formation_energy_eV_per_atom": -0.668, "structure_is_by_analogy": true}, {"formula": "CuB2O4", "space_group": "I-42d", "share_of_atoms": 0.389, "formation_energy_eV_per_atom": -2.092, "structure_is_from": "the Materials Project"}, {"formula": "CuO", "space_group": "C2/c", "share_of_atoms": 0.222, "formation_energy_eV_per_atom": -0.771, "structure_is_from": "the Materials Project"}], "energy_above_that_mixture_meV_per_atom": 28}, "structure": {"cell": {"a": 3.238, "b": 11.666, "c": 9.705, "beta": 101.54}, "sites": [["Cu", "2a", 0, 0, 0], ["Cu", "2d", 0.5, 0, 0.5], ["Cu", "4e", -0.0069, 0.2192, 0.4934], ["Cu", "4e", 0.509, 0.6157, 0.262], ["B", "4e", 0.4797, 0.6371, 0.7442], ["O", "4e", -0.1156, 0.0767, 0.3947], ["O", "4e", 0.0459, 0.1439, 0.0909], ["O", "4e", 0.475, 0.7388, 0.6716], ["O", "4e", 0.4325, 0.537, 0.6669], ["O", "4e", 0.4712, 0.1385, 0.6131]], "relaxed_in": "r²SCAN", "before_relaxation": {"source": "a calculated one from the Materials Project", "space_group": "P2_1/c", "cell": {"a": 3.275, "b": 11.891, "c": 9.853, "beta": 103.09}, "sites": [["Cu", "2a", 0, 0, 0], ["Cu", "2d", 0.5, 0, 0.5], ["Cu", "4e", 0.0564, 0.2228, 0.4939], ["Cu", "4e", 0.4359, 0.615, 0.2644], ["B", "4e", 0.4478, 0.6361, 0.7352], ["O", "4e", 0.0223, 0.085, 0.3912], ["O", "4e", 0.0645, 0.1441, 0.0932], ["O", "4e", 0.3738, 0.7381, 0.6674], ["O", "4e", 0.4362, 0.5384, 0.6592], ["O", "4e", 0.4603, 0.1334, 0.6212]]}}, "notes_on_the_results": {"notes": ["The crystal's relaxation moved far from the starting structure.", "Through its 5 to 6 O, each Cu shares edges with 3 to 6 Cu, and corners with 2 to 7 Cu (Cu–O–Cu 94 to 152°) and 2 to 4 B. Through its 3 O, B shares corners with 9 Cu.", "Another structure of this formula, one from the Materials Project in space group P2_1/c too, lies 4 meV per atom below the crystal, which counts as a tie, and has nearly the same volume.", "The band gap is indirect, from Γ to a point near k = (0.19, 0, −0.55). The least direct gap lies at a point near k = (0.1, 0, −0.28). Here k is in the reciprocal axes of the conventional cell.", "Without a U, the gap in r²SCAN of a compound with moments on an open d shell can be several times too narrow."]}, "run_times": {"relaxation_and_ground_state": ["The learned potential PET-MAD, first guess at the structure, which DFT may not use (36 atoms): 19 s on 4 vCPUs (AMD EPYC).", "r²SCAN single point, 70 runs: from 12 s (36 atoms, 80 k-points, light settings) to 76 s (72 atoms, 48 k-points, spin-polarised, light settings) on 16 vCPUs (AMD EPYC), summing to 47 min.", "r²SCAN relaxation, 3 runs (36 atoms, spin-polarised): from 60 s (56 k-points, 8 steps) to 2.8 min (108 k-points, 13 steps) on 16 vCPUs (AMD EPYC), summing to 5.2 min.", "r²SCAN single point with band energies, 3 runs (36 atoms, 108 k-points, spin-polarised): from 54 s (bands at 44 k-points) to 1.9 min (bands at 227 k-points) on 16 vCPUs (AMD EPYC), summing to 3.7 min.", "Together these used 15 vCPU-hours."]}}